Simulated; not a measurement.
{"formula": "GaS", "space_group": "P6_3/mmc", "property": "an insulator's gap by self-consistent GW, the same whatever the starting functional", "method": {"name": "QSGW, starting from the crystal as relaxed in r²SCAN+rVV10", "program": "VASP 6.6.1; our DFT code", "as_run": ["QSGW, by VASP on top of our DFT code's G₀W₀, on the structure that r²SCAN+rVV10 relaxed in our DFT code, without spin–orbit coupling or phonons. Starting from HSE06, the levels and orbitals are iterated in both G and the screening."], "by_quantity": ["band gap, least direct gap: QSGW"], "in_general": "Quasiparticle self-consistent GW iterates the levels and orbitals until they reproduce themselves, so it doesn't depend on the starting functional. Its screening lacks the attraction between electrons and holes and is too weak, so its gaps were 0.55 eV wider than measured ones on average over 154 crystals (Großmann and colleagues, 2025). Spin–orbit coupling and phonons, which both narrow gaps, are left out. Our DFT code calculates the first step and VASP the further cycles. Our own scripts extrapolate the first step in plane waves and k-points, add the cycles' change, corrected for their coarse mesh, and interpolate onto denser bands."}, "notes": ["QSGW, by VASP on top of our DFT code's G₀W₀, on the structure that r²SCAN+rVV10 relaxed in our DFT code, without spin–orbit coupling or phonons. Starting from HSE06, the levels and orbitals are iterated in both G and the screening."], "values": {"band_gap_by_QSGW_in_eV": 3.34, "least_direct_gap_by_QSGW_in_eV": 3.61}, "structure": {"cell": {"a": 3.579, "c": 15.565}, "sites": [["Ga", "4f", "1/3", "2/3", 0.1717], ["S", "4f", "1/3", "2/3", 0.6029]], "relaxed_in": "r²SCAN+rVV10", "starting_structure": "a measured one from the Crystallography Open Database"}, "notes_on_the_results": {"notes": ["Band gap by QSGW: 3.34 eV, indirect, from Γ to M. The least direct gap is 3.61 eV, at Γ.", "Between the two edge states HSE06 gives a gap of 2.34 eV, one step of GW from it gives 3.08 and QSGW gives 3.34."], "on_the_method": {"caveats": ["The numerical error is about ±0.13 eV, its largest part from the first step's extrapolations."], "uncertainty_of_the_calculation": {"band gap": "0.13 eV"}}}, "run_times": {"this_calculation": ["Our DFT code, G₀W₀@HSE06 quasiparticle energies with their ground state, 2 runs (8 atoms, 430 bands, 100 eV screening cutoff): 2.3 min (16 k-points) and 3.4 min (25 k-points) on 4 vCPUs (Intel Xeon).", "Our DFT code, G₀W₀@r²SCAN quasiparticle energies with their ground state, 3 runs (8 atoms, 12 k-points): from 33 s (430 bands, 100 eV screening cutoff) to 7.7 min (885 bands, 165 eV screening cutoff) on 4 vCPUs (Intel Xeon), summing to 9.8 min.", "Our DFT code, G₀W₀@r²SCAN quasiparticle energies with their ground state (8 atoms, 12 k-points, 1,698 bands, 260 eV screening cutoff): 26 min on 16 vCPUs (Intel Xeon).", "Our DFT code, r²SCAN+rVV10 single point with band energies (8 atoms, 98 k-points, bands at 6 k-points): 5 s on 4 vCPUs (Intel Xeon)."]}}